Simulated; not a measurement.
{"formula": "YbTe", "space_group": "Fm-3m", "property": "relaxed structure and ground state", "method": {"name": "AM05", "program": "VASP 6.6.1", "in_general": "The crystal is relaxed with density functional theory in VASP, a plane-wave PAW code, using AM05, a GGA functional, with spin. DFT starts from a learned potential's guess (PET-MAD or PET-OMat) where that lies near the starting structure, and from the starting structure too where the guess goes far. A few collinear magnetic orders are tried wherever a moment survives, and the relaxation keeps the starting symmetry unless such an order lowers it. All this is at 0 K, for perfectly ordered crystals, without zero-point energy, spin–orbit coupling, a Hubbard U or long-range dispersion forces. VASP gives the energies, forces and stresses, and our own optimiser moves the atoms and the cell, with the stress corrected for the finite cutoff."}, "notes": ["Yb's 4f electrons are in the valence. Functionals often place such levels poorly, and we haven't tested AM05 on them."], "values": {"volume_Å3_per_atom": 29.39, "density_g_per_cm3": 8.49, "formation_energy_eV_per_atom": -1.515, "band_gap_eV": 0.0, "magnetic_order": "none"}, "structure": {"cell": {"a": 6.172}, "sites": [["Yb", "4a", 0, 0, 0], ["Te", "4b", 0.5, 0.5, 0.5]], "relaxed_in": "AM05", "starting_structure": "a measured one from the Crystallography Open Database", "before_relaxation": {"space_group": "Fm-3m", "cell": {"a": 6.366}, "sites": [["Yb", "4a", 0, 0, 0], ["Te", "4b", 0.5, 0.5, 0.5]]}}, "measured": ["Measured at an unlisted temperature: a = 6.366 Å (Colloques Internationaux du Centre National de la Recherche Scientifique 157, 397, 1967; COD 1540129). The relaxed volume is 8.9% smaller."], "notes_on_the_results": {"notes": ["Relaxed YbTe: space group Fm-3m, 2 atoms in the primitive cell, 29.39 Å³ per atom, 8.49 g/cm³", "Neighbours: Yb has 6 Te at 3.09 Å [YbTe₆ octahedron]. Te has 6 Yb at 3.09 Å.", "Formation energy: −1.515 eV per atom, from fcc Yb (space group Fm-3m) and trigonal Te (space group P3_121).", "Magnetism: no moments. No lower state came from starting with parallel spins.", "Band gap (AM05): none, so it is a metal. The density of states at the Fermi level, averaged over about 0.1 eV, is 0.50 per eV per atom."]}, "run_times": {"this_calculation": ["VASP, AM05 single point, 3 runs (2 atoms, light settings): from 12 s (4×4×4 k-mesh, spin-polarised) to 17 s (9×9×9 k-mesh, spin-polarised) on 16 vCPUs, summing to 42 s.", "The learned potential PET-OMat, finite-difference Hessian to precondition DFT's relaxation, 2 runs (2 atoms): 7 to 11 s each on 4 vCPUs (AMD EPYC).", "VASP, AM05 relaxation, 2 runs (2 atoms, 5 steps): 82 s (12×12×12 k-mesh) and 1.7 min (9×9×9 k-mesh) on 16 vCPUs (AMD EPYC).", "VASP, AM05 single point with band energies (2 atoms, 9×9×9 k-mesh, bands at 72 k-points): 25 s on 16 vCPUs (AMD EPYC).", "Together these used 68 vCPU-minutes."]}}